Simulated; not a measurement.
{"formula": "Mn6FeCo5", "space_group": "Immm", "property": "plasma frequency and Fermi velocity", "method": {"name": "r²SCAN", "program": "The DFT code and BoltzTraP2 26.3.1", "known_error": "In our tests on 28 metals, its plasma frequencies missed the measured ones by 13% in the median and were mostly too high, most of all in the magnets Fe and FeSn, at 1.7 and 2.6 times the measured."}, "notes": ["BoltzTraP2 interpolated the bands from 5117 irreducible k-points. The sums over the Fermi surface are at 300 K, without spin–orbit coupling. The plasma frequency is Drude's, unscreened. All electrons are taken to have one mean free path λ, which isn't calculated. Correlations that make electrons heavier are left out.", "These are the figures of the magnetic order that is given, and can change much with that order.", "The remaining notes are on the crystal's structure and ground state.", "r²SCAN puts the magnetic metals Cr, Fe and Co too low in energy beside many of their compounds, so one that has been made can seem unstable, most of all where that element is among its competing phases.", "r²SCAN can give a metal moments that are too large, or that the real one lacks, and can choose the wrong order.", "r²SCAN's large moments on Mn made several metals' volumes over 5% too large in our tests."], "structure": {"cell": {"a": 4.058, "b": 5.761, "c": 12.16}, "sites": [["Mn", "4g", 0, 0.2597, 0], ["Mn", "8l", 0, 0.2452, 0.33], ["Fe", "2b", 0, 0.5, 0.5], ["Co", "2c", 0.5, 0.5, 0], ["Co", "4i", 0, 0, 0.1642], ["Co", "4j", 0.5, 0, 0.3329]], "relaxed_in": "r²SCAN", "starting_structure": "a calculated one from the Alexandria database"}, "values": {"plasma_frequency_eV": 2.75, "rms_fermi_velocity_1e5_m_per_s": 2.51, "resistivity_times_mean_free_path_1e-16_ohm_m2": 18.3, "lowest_plasma_frequency_eV": 2.66, "highest_plasma_frequency_eV": 2.91, "resistivity_times_mean_free_path_along_best_axis_1e-16_ohm_m2": 16.2, "resistivity_times_mean_free_path_along_worst_axis_1e-16_ohm_m2": 19.9, "spin_polarisation_of_current_percent": 83}, "ground_state": {"method": "r²SCAN", "program": "dft", "energy_above_hull_meV_per_atom": 132, "magnetic_order": "ferrimagnetic"}, "notes_on_the_results": {"notes": ["The plasma frequency is 2.91 eV along a, 2.67 along c and 2.66 along b, with a root mean square of 2.75.", "The resistivity times λ is 16.2 × 10⁻¹⁶ Ω m² along a, 19.4 along b and 19.9 along c, with a harmonic mean of 18.3.", "The mean plasma frequency is 2.63 eV for the majority spin and 0.79 eV for the minority spin, which add in squares. In these sums the two spins have 0.51 and 0.03 states per eV and atom, with root-mean-square velocities of 2.48 and 2.99 × 10⁵ m/s. With one relaxation time, the current's spin polarisation is 83%, in favour of the majority spin."]}, "run_times": {"this_property": ["r²SCAN single point with band energies, 30 runs (12 atoms, 576 k-points, spin-polarised): from 27 s (bands at 98 k-points) to 49 s (bands at 320 k-points) on 16 vCPUs (AMD EPYC), summing to 19 min.", "BoltzTraP2, band interpolation and Boltzmann transport, 4 runs (12 atoms, 22 bands): from 6 s (98 irreducible k-points) to 18 s (1,734 irreducible k-points) on 4 vCPUs (AMD EPYC), summing to 40 s.", "BoltzTraP2, band interpolation and Boltzmann transport (12 atoms, 22 bands, 5,117 irreducible k-points): 2.0 min on 32 vCPUs (Intel Xeon).", "Together these used 6.3 vCPU-hours."]}}